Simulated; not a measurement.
{"property": "energy of a planar fault", "host": "Ir", "host_structure": "fcc", "fault": "twin lamella three spacings thick on (1 1 1)", "series": ["The twin lamella three spacings thick on (1 1 1) in fcc crystals", "Planar faults in fcc Ir"], "definition": "The energy is the excess over the perfect crystal, for each unit of the fault's area. The energy is the whole inclusion's, with both its faces.", "method": "r²SCAN, with plane waves and PAW, in a periodic cell of 12 atoms with no vacuum, and one fault in its 27 Å. The stacking defines the structure, so none was searched for. The atoms and the cell relaxed along the normal, keeping the threefold symmetry. The plane waves faded out smoothly about a cutoff of 570 eV, with Gaussian smearing of 0.2 eV, and energies are taken to zero width. It was relaxed on 22×22×3 k-points, and its energy is on 41×41×4. The DFT code's search for lower electronic states ran on each final structure, and included magnetic ones. PBEsol, RPBE and LDA repeated it as single points on r²SCAN's structures, at 330, 330 and 330 eV. The structures were scaled by 0.996 for PBEsol, 1.011 for RPBE and 0.991 for LDA, which brings the pure host to that functional's own volume. There is no spin–orbit coupling, and no vibration or temperature. Neighbours are listed out to 3.32 Å, or to 1.22 times the nearest one's distance if that is more.", "known_errors": "Against measured intrinsic faults in eight fcc metals, three of them from compilations, the median error was 7% (11 mJ/m²) in r²SCAN, 9% in PBEsol and 21% in RPBE. Other stackings weren't checked, nor any hcp metal but Co. Cells half as long again moved 14 faults' energies by 1.2 mJ/m² (0.5%) on average, and at most by 9 (2.5%). A metal's expansion is an estimate, corrected by the finer mesh's stress and a guessed stiffness, and can differ by 0.05 Å from its relaxed structure's.", "fault_energy_mJ_per_m2": {"r2SCAN": 393, "PBEsol": 350, "RPBE": 324, "LDA": 361}, "agreement": "The methods agree on the sign. They span 69, or 19% of their mean size.", "at_the_fault_r2SCAN": {"energy_for_each_cell_of_the_plane_meV": 157.0, "area_of_that_cell_ang2": 6.4, "on_the_coarser_mesh_mJ_per_m2": 376, "expansion_along_the_normal_ang": 0.01, "before_relaxing_mJ_per_m2": 406, "layers_by_cubic_or_hexagonal_stacking": "cccchcchcccc", "nearest_inequivalent_atoms": [{"element": "Ir", "height_ang": -3.33, "stacking": "hexagonal", "neighbours_ang": "6 Ir at 2.719, 6 Ir at 2.727", "bader_charge_e": -0.03}, {"element": "Ir", "height_ang": -1.1, "stacking": "cubic", "neighbours_ang": "3 Ir at 2.702, 6 Ir at 2.719, 3 Ir at 2.728", "bader_charge_e": 0.02}]}, "perfect_crystal_r2SCAN": {"space_group": "Fm-3m (225)", "unstrained_cell_to_which_the_indices_refer": {"a_ang": 3.845, "b_ang": 3.845, "c_ang": 3.845, "alpha": 90.0, "beta": 90.0, "gamma": 90.0}, "bulk_modulus_at_fixed_shape_and_sites_GPa": 377, "atoms": [{"element": "Ir", "neighbours_ang": "12 Ir at 2.719", "bader_charge_e": 0.0}]}, "structure_r2SCAN": {"space_group": "P-3m1 (164)", "cell_ang": [[2.719, 0.0, 0.0], [1.359, 2.355, 0.0], [0.0, 0.0, 26.646]], "atoms_ang": ["Ir 0.000 0.000 -0.003", "Ir 2.719 1.570 2.218", "Ir 1.359 0.785 4.440", "Ir 0.000 0.000 6.649", "Ir 2.719 1.570 8.879", "Ir 0.000 0.000 11.111", "Ir 1.359 0.785 13.309", "Ir 2.719 1.570 15.541", "Ir 1.359 0.785 17.771", "Ir 0.000 0.000 19.980", "Ir 2.719 1.570 22.203", "Ir 1.359 0.785 24.423"]}, "run_times": ["r²SCAN relaxation of the perfect crystal, in the DFT code (1 atoms): 14 s on 8 vCPUs (AMD EPYC).", "r²SCAN relaxation of a fault, with single points of it and of the perfect crystal, in the DFT code, in which at least one calculation stopped for want of memory (12 atoms): 581 s on 16 vCPUs (AMD EPYC).", "PBEsol search for the perfect crystal's volume, in the DFT code (1 atoms): 5 s on 8 vCPUs (AMD EPYC).", "PBEsol single points on r²SCAN's structures, in the DFT code (12 atoms): 66 s on 16 vCPUs (AMD EPYC).", "RPBE search for the perfect crystal's volume, in the DFT code (1 atoms): 4 s on 8 vCPUs (AMD EPYC).", "RPBE single points on r²SCAN's structures, in the DFT code (12 atoms): 85 s on 16 vCPUs (AMD EPYC).", "LDA search for the perfect crystal's volume, in the DFT code (1 atoms): 4 s on 8 vCPUs (AMD EPYC).", "LDA single points on r²SCAN's structures, in the DFT code (12 atoms): 83 s on 16 vCPUs (AMD EPYC)."]}